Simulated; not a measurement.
{"title": "Diffusion of Ge through Os, by vacancies", "series": ["Ge in elemental metals, on the host's site", "Guests in Os, on the host's site"], "method": "Plane-wave PAW DFT in our DFT code, in a neutral periodic cell of the ideal crystal, of fixed size, at 0 K, with no zero-point energy or spin–orbit coupling. The learned potential PET-OMat-S 1.0 proposed starting structures, and gives none of the values. r²SCAN relaxed them with quicker settings: a 3×3×2 k-mesh, a smearing of 0.2 eV, coarser grids, larger cores for a host's late metals, and plane waves that fade out around 390 eV. r²SCAN's energies are single points at those structures, on a 6×6×5 mesh (interpolated from a coarser one) with that cutoff at 570 eV and a search for lower electronic and magnetic states, and are extrapolated from a smearing of 0.1 eV to none. PBEsol, RPBE and optB86b-vdW gave single points on the coarse mesh, with spin only where r²SCAN has moments and with those structures stretched to each one's own lattice, and take r²SCAN's correction for the mesh. As a second code, VASP repeated r²SCAN's single points on the coarse mesh, at 600 eV and with its own PAW datasets, and takes the same correction. It's left out where its run seems to have lost the guest's moment, or didn't converge.", "search": "The potential found 7 forms and tried 26 paths between them. r²SCAN then made 8 relaxations, screened the saddles that could matter by single points, and made 4 climbing-image elastic bands, from bent starts. No saddle's vibrations were calculated. The search allows one vacancy, within 4.9 Å of the guest, and at most one host atom on a wrong site, so it leaves out clusters of vacancies. This is diffusion through the perfect lattice, while in a real film grain boundaries are often much faster.", "definitions": "The migration barrier is the highest saddle of the lowest path found on which the guest can travel without end, over the defect's lowest form. The pair has to travel as a whole, so the vacancy must also get round the guest, or leave it and come back. A binding energy is positive where the two attract. The activation energies are the highest saddle over the lone guest on its site, with and without the cost of making the vacancy, and hold at low temperature while few guests are paired. But where a vacancy costs less than the binding energy, most guests on these sites are paired in equilibrium, so the one with equilibrium vacancies counts from the pair, and equals the migration barrier. Clusters aren't allowed for. A guest that prefers another sort of site has to pay that difference too. A removed host atom joins the host. A relaxation volume is by how much the defect would swell the crystal at a fixed shape (which the bulk modulus also assumes), and directions are on the conventional cell's three axes.", "known_errors": "Against measurements, the main method's activation energies were 7% off on average (0.23 eV, and at worst 32% too low, for Pt in Pt) for self-diffusion in 9 metals, and 6% off on average (0.22 eV, and at worst 17% too high, for Al in Zr) for 14 solutes in Ni, W, Ti and Zr. Differences between guests in one host were off by 0.28 eV, which is 74% of their mean size, and 10 of the 11 over 0.3 eV had the right sign. That misses our mark for the differences. The barrier wasn't checked apart from the other terms. In tests, a final mesh 1.6 times as dense moved 9 barriers by 0.01 eV on average (0.4% of their size, and 0.03 eV at most), and 21 vacancies' formation energies by 0.03 eV on average (1.4% of their size, and 0.13 eV at most). Cells of twice the size moved 14 barriers by 0.09 eV on average (3.0% of their size, and 0.39 eV at most), and 12 vacancies' formation energies by 0.07 eV on average (2.3% of their size, and 0.29 eV at most). VASP in our DFT code's place moved 7 barriers by 0.01 eV on average (0.3% of their size, and 0.02 eV at most), and 4 vacancies' formation energies by 0.01 eV on average (0.3% of their size, and 0.02 eV at most). The search can miss a lower path or form. Of 53 routes that a test searched again, twice as hard and with other potentials, 4 ended with a saddle or a resting form over 0.1 eV lower, and 2 with one that much higher, by up to 23% of the barrier. Binding energies are less sure in proportion. The denser mesh moved 7 of them by 0.03 eV on average (9% of their size, and 0.06 eV at most), and the larger cells moved 10 by 0.04 eV (10%, and 0.14 eV at most).", "host": {"name": "Os", "structure": "hexagonal close-packed", "space_group": "P6_3/mmc (194)", "r²SCAN lattice constants, Å": [2.738, 2.738, 4.318], "r²SCAN bulk modulus, GPa": 427, "supercell": "96 sites, at least 10.95 Å from their images"}, "values": {"migration barrier, eV": {"r²SCAN": 2.96, "PBEsol": 3.0, "RPBE": 2.78, "optB86b-vdW": 2.84, "r²SCAN in VASP": 2.97}, "vacancy's formation energy, eV": {"r²SCAN": 3.27, "PBEsol": 3.48, "RPBE": 3.08, "optB86b-vdW": 3.31, "r²SCAN in VASP": 3.27}, "activation energy with equilibrium vacancies, eV": {"r²SCAN": 5.52, "PBEsol": 5.77, "RPBE": 5.18, "optB86b-vdW": 5.46, "r²SCAN in VASP": 5.53}, "binding energy of the lowest pair, eV": {"r²SCAN": 0.72, "PBEsol": 0.71, "RPBE": 0.67, "optB86b-vdW": 0.68, "r²SCAN in VASP": 0.72}, "activation energy at a fixed concentration of vacancies, eV": {"r²SCAN": 2.24, "PBEsol": 2.29, "RPBE": 2.1, "optB86b-vdW": 2.16, "r²SCAN in VASP": 2.25}, "r²SCAN binding energy of a pair 4.71 Å apart, partly with the quicker settings, eV": 0.04, "the path's highest hop that moves the guest": {"in which": "the guest moves 2.33 Å", "its top over the lowest pair, eV": {"r²SCAN": 0.32, "PBEsol": 0.36, "RPBE": 0.29, "optB86b-vdW": 0.29, "r²SCAN in VASP": 0.32}}, "directions": "That barrier is for travel within the (0 0 1) plane or any equivalent. A vacancy that goes further than 4.9 Å from the guest wasn't tried, and might open more directions at that barrier.", "migration barrier in all three dimensions (an upper bound), eV": {"r²SCAN": 3.08, "PBEsol": 3.13, "RPBE": 2.9, "optB86b-vdW": 2.96, "r²SCAN in VASP": 3.09}, "agreement": "r²SCAN, PBEsol, RPBE and optB86b-vdW put the migration barrier from 2.78 to 3.00 eV, a spread of 7% of r²SCAN's value."}, "rates": {"about": "Each is log₁₀ of a rate in s⁻¹, as ν exp(−E/kT) with that functional's energy. ν is 3.2 THz, the frequency in a sine-shaped well of the limiting hop's r²SCAN height, length and mass. That leaves out the entropy and the number of equivalent hops, which can add two or more decades, and an error of 0.1 eV is 0.75 decades at 400 °C.", "one pair's passages over the highest saddle": {"100 °C": {"r²SCAN": -27.5, "PBEsol": -28.0, "RPBE": -25.0, "optB86b-vdW": -25.9}, "400 °C": {"r²SCAN": -9.7, "PBEsol": -10.0, "RPBE": -8.3, "optB86b-vdW": -8.8}, "800 °C": {"r²SCAN": -1.4, "PBEsol": -1.6, "RPBE": -0.5, "optB86b-vdW": -0.8}}, "one guest atom's, with equilibrium vacancies": {"100 °C": {"r²SCAN": -62.0, "PBEsol": -65.4, "RPBE": -57.4, "optB86b-vdW": -61.3}, "400 °C": {"r²SCAN": -28.8, "PBEsol": -30.7, "RPBE": -26.3, "optB86b-vdW": -28.4}, "800 °C": {"r²SCAN": -13.4, "PBEsol": -14.6, "RPBE": -11.8, "optB86b-vdW": -13.2}}}, "the lowest form, in r²SCAN": {"form": "The guest is on a site of Os, 0.17 Å from its centre. Empty site: Os (2.5 Å from the guest).", "guest's nearest atoms' distances, Å": {"Os": [2.63, 2.63, 2.65, 2.65, 2.76, 2.76, 2.76, 2.82, 2.82, 2.87, 2.87]}, "guest's Bader charge, e": 0.36, "guest's Bader volume, Å³": 12.9, "guest's moment, μB": 0.0, "relaxation volume, Å³": -3.4, "atoms around the guest (x y z from it, Å)": "Os -1.46 -0.73 2.05; Os -0.10 1.63 2.06; Os 1.29 -2.31 -0.14; Os 2.65 0.04 -0.14; Os 1.29 2.44 -0.12; Os -1.46 -2.34 -0.12; Os 1.28 -0.74 -2.34; Os -0.10 1.63 -2.30; Os -1.46 -0.73 -2.30; Os -1.49 2.45 -0.13; Os -2.87 0.07 -0.13"}, "the highest saddle, in r²SCAN": {"on a hop in which": "an atom of Os moves 2.73 Å", "that atom's nearest atoms' distances, Å": {"Ge": [2.41], "Os": [2.45, 2.55, 2.55, 2.81, 2.81, 2.94, 2.94]}, "guest's nearest atoms' distances, Å": {"Os": [2.41, 2.54, 2.63, 2.63, 2.67, 2.67, 2.74, 2.74, 2.8, 2.87, 2.87]}, "guest's Bader charge, e": 0.4, "guest's Bader volume, Å³": 11.5, "guest's moment, μB": 0.0, "relaxation volume, Å³": -1.0, "atoms around the guest (x y z from it, Å)": "Os 0.90 0.52 2.17; Os -1.29 -0.75 -2.05; Os 0.12 1.66 -2.04; Os 1.50 -0.72 -2.04; Os -2.67 0.07 0.17; Os -1.27 -2.34 0.17; Os -1.23 2.45 0.17; Os 1.50 -2.29 0.17; Os -1.30 -0.75 2.37; Os 2.86 0.10 0.20; Os 1.51 2.43 0.20"}, "path": {"about": "Energies here are r²SCAN's with the quicker settings, over form A, which is the lowest with the final ones. These hops can be repeated without end, and each round advances the guest by 1.37 Å along [1 0 0] on average.", "forms": {"A": {"energy, eV": 0.0, "form": "The guest is on a site of Os, 0.17 Å from its centre. Empty site: Os (2.5 Å from the guest)."}}, "hops": [{"from": "A", "to": "A", "in which": "an atom of Os moves 2.73 Å", "top, eV": 3.02}, {"from": "A", "to": "A", "in which": "the guest moves 2.33 Å", "top, eV": 0.32}]}, "run_times": ["r²SCAN relaxation of the perfect supercell, in our DFT code (96 atoms): 90 s on 16 vCPUs (AMD EPYC).", "r²SCAN single points at the full cutoff, on the fine mesh with a search for lower electronic states, and on the coarse mesh, in our DFT code, 2 runs (95 to 96 atoms): 1,422 to 1,762 s each on 16 vCPUs (AMD EPYC).", "single points in PBEsol, RPBE, optB86b-vdW, in our DFT code, 2 runs (95 to 96 atoms): 238 to 382 s each on 8 vCPUs (AMD EPYC).", "relaxations of a reference crystal or molecule in each functional, in our DFT code, 4 runs (2 to 8 atoms): 12 to 21 s each on 8 vCPUs (AMD EPYC, AMD EPYC 9755, Intel Xeon Platinum 8488C).", "a search for forms and paths with the learned potential PET-OMat-S 1.0, which only proposes structures (95 atoms): 145 s on 8 vCPUs (AMD EPYC).", "a stretch of the search for the lowest path, which is many r²SCAN relaxations and elastic bands, in our DFT code (95 atoms): 104 s on one H100.", "r²SCAN single points at the full cutoff, on the fine mesh with a search for lower electronic states, and on the coarse mesh, in our DFT code, 5 runs (95 to 96 atoms): 43 to 57 s each on one H100.", "single points in PBEsol, RPBE, optB86b-vdW, in our DFT code, 2 runs (95 to 96 atoms): 13 to 35 s each on one H100.", "a search for single sites' forms with the learned potential PET-OMat-S 1.0, which only proposes structures, 2 runs (95 to 96 atoms): 52 to 122 s each on 4 vCPUs (AMD EPYC).", "r²SCAN relaxations of one site, in our DFT code, 2 runs (95 to 96 atoms): 135 to 165 s each on 8 vCPUs (AMD EPYC, AMD EPYC 9755)."]}